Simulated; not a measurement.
{"material": "amorphous In₅₀Zn₅₀ oxide", "family": "amorphous oxide semiconductors", "design": {"base": "In", "second": "Zn", "second_percent": 50, "third": null, "third_percent": 0, "fourth": null, "fourth_percent": 0}, "nominal_atomic_percent": {"In": 22.22, "O": 55.56, "Zn": 22.22}, "method": "The learned potential PET-MAD-S 1.6 cooled 6 melts of about 99 atoms (starting temperature 2900 to 3400 K) at 63 to 75 K/ps, with its pressure corrected to DFT's, to 45% of their starting temperature, and then to 300 K in a few ps. r²SCAN+rVV10 then relaxed each glass's atoms and volume at 0 K. Springs kept the hot anions from pairing. So fast a quench leaves more disorder than a real glass has, and the composition may really crystallise or unmix. VASP then calculated the cells in r²SCAN+rVV10 at one k-point, without spin. A cell counts as relaxed if no force is over 0.15 eV/Å. A learned potential proposes how the ions follow a strain or a field, and directions in which it slides are pinned. That can leave one cell's modulus a fifth too high. The moduli are Voigt's averages, an upper bound. Neighbours are counted within 1.32 times the cation's usual distance to its three nearest anions, and their means are over the cations. The mean bond length averages each kind of bond's median. The formation energy is from the elements' crystals and molecules, whose runs had their own cutoff and k-meshes, with no correction. The electrons' responses are plain r²SCAN's. ε∞ is from our DFT code, by perturbation theory on a 3×3×3 mesh, with the cells as VASP had relaxed them. The ions' part of κ is VASP's, with Born charges from a finite field at one k-point. The spectrum is VASP's, of independent electrons on a 3×3×3 mesh, with the empty bands raised by HSE06's shift. Tauc's line is fitted where α is 30,000 to 200,000 per cm, and no gap is given where it ends well below the cells' lowest transitions. The index is at 633 nm, from our DFT code's ε∞, with that spectrum's dispersion.", "check_against_measurements": {"summary": "Against measurements on dense films and bulk glasses of oxides and oxynitrides, this method's mean error, and its root-mean-square error in a change, were: density 1% low and 5% (45 cases); Young's modulus 18% low and 21% (29 cases); index 1% high and 3% (34 cases); dielectric constant κ 3% low and 37% (76 cases); Tauc gap 13% low and 23% (31 cases, and 1 with no value). Over amorphous materials of all sorts, they were 1% high and 2% for 50 bond lengths, and 1% high and 13% for 53 coordination numbers. No formation energy or thermal conductivity was compared. Those cases had ε∞ from VASP's finite field at one k-point, so the index and κ with our DFT code's ε∞ haven't been compared with measurements.", "properties": {"density": {"bar": "met", "least_change_taken_as_resolved": "12%"}, "Young's modulus": {"bar": "missed, with an error in a change of 21% (23% among films), against a bar of 11% and 64% for predicting no change", "least_change_taken_as_resolved": "26%"}, "refractive index": {"bar": "missed, with an error in a change of 4.1% among films, against a bar of 3.5% and 19% for predicting no change", "least_change_taken_as_resolved": "7%"}, "dielectric constant κ": {"bar": "missed, with an error in a change of 37% (45% among films), against a bar of 15% and 90% for predicting no change", "least_change_taken_as_resolved": "57%"}, "mean bond length": {"bar": "missed, with an error in a change of 2.7% among films, against a bar of 2% and 22% for predicting no change", "least_change_taken_as_resolved": "4%"}, "mean coordination number": {"bar": "missed, with an error in a change of 13% (15% among films), against a bar of 10% and 69% for predicting no change", "least_change_taken_as_resolved": "17%"}}}, "density_g_per_cm3": {"mean": 6.392, "standard_error": 0.025, "cells": 6}, "youngs_modulus_gpa": {"mean": 101.984, "standard_error": 3.694, "cells": 5}, "refractive_index": {"mean": 2.224, "standard_error": 0.007, "cells": 4}, "static_dielectric_constant": {"mean": 15.372, "standard_error": 1.08, "cells": 4}, "mean_coordination": {"mean": 4.833, "standard_error": 0.033, "cells": 6}, "mean_bond_length_angstrom": {"mean": 2.084, "standard_error": 0.002, "cells": 6}, "formation_energy_ev_per_atom": {"mean": -1.676, "standard_error": 0.002, "cells": 6}, "reuss_lower_bound_on_youngs_modulus_gpa": 89.334, "neighbours": {"In": {"O": {"number": 5.455, "median_distance_angstrom": 2.156}}, "O": {"In": {"number": 2.182, "median_distance_angstrom": 2.156}, "Zn": {"number": 1.685, "median_distance_angstrom": 1.99}}, "Zn": {"O": {"number": 4.212, "median_distance_angstrom": 1.99}}}, "notes_on_the_results": {"remarks": ["Cell 6 gave no elastic constants. They came out unstable, which this method's noise can cause.", "HSE06's highest filled and lowest empty levels at Γ, which may be a defect's, lie 2.09, 2.15, 1.93, 2.13 eV apart in the cells. It puts the six levels on each side of the gap 1.18 eV further apart, on average, than r²SCAN does.", "No Tauc gap is given, since the fitted line ends below the cells' lowest transitions.", "The cells' own indices are 2.212, 2.213, 2.243, 2.227, and those cells' mean density is 6.361 g/cm³.", "These cells' mean spectrum absorbs at the index's wavelength (α is about 2,000 cm⁻¹), so that figure is the real part."]}, "run_times": ["r²SCAN response to a field in our DFT code, 4 runs (99 atoms): 29 to 34 s each on one H100."]}